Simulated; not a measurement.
{"formula": "Y2Rh2Au", "space_group": "P4/mbm", "property": "relaxed structure and formation energy", "method": {"name": "r²SCAN", "program": "dft", "known_error": "On alloys and other crystals with few anions or none in our tests, it missed measured formation enthalpies by 0.05 eV per atom and volumes by 1.5% on average. Its competing phases and elements may have used any of our builds. Put on one zero, their energies agreed within 0.13 meV per atom in nine of ten, but about one magnetic run in fifty ended in another state."}, "notes": ["A learned potential took the relaxation's first steps, and DFT finished it. No distortion of lower symmetry was looked for, except any that an order of spins or orbitals brings, so the crystal may be unstable against one.", "The values with spin–orbit coupling rest on a further run, with no atom moved. All the others leave it out.", "The hull is built from a list of measured and predicted phases of these elements, in the same method. Most of those were relaxed by a learned potential and then loosely by DFT, which in a few left the potential's cell as it was.", "In our tests the cohesive energies of 22 transition metals missed by 0.4 eV per atom on average, and a compound carries its elements' errors in proportion.", "The states at the Fermi level are averaged over about 0.1 eV.", "The formation energy is relative to hcp Y (ferromagnetic in r²SCAN, unlike the real metal; the moments lower that metal by about 40 meV per Y atom), fcc Rh and fcc Au.", "Our list of phases has no other structure of this formula, so none was compared."], "values": {"formation_energy_eV_per_atom": -0.829, "energy_above_hull_meV_per_atom": 30, "cohesive_energy_eV_per_atom": 5.34, "band_gap_eV": 0.0, "states_at_fermi_level_per_eV_per_atom": 0.55, "unenhanced_sommerfeld_coefficient_mJ_per_K2_per_mol_of_atoms": 1.3, "density_g_per_cm3": 9.61, "volume_Å3_per_atom": 20.07, "magnetic_order": "none", "formation_energy_with_spin_orbit_eV_per_atom": -0.833, "band_gap_with_spin_orbit_eV": 0.0, "states_at_fermi_level_with_spin_orbit_per_eV_per_atom": 0.56, "dimensions_of_bonding": 3, "is_polar": false, "nearest_neighbours_Å": {"Rh–Rh": 2.73, "Y–Rh": 2.76, "Rh–Au": 2.84}, "neighbours": {"Y": "6 Rh (2 at 2.76 and 4 at 2.93 Å), 4 Au at 3.29 Å and 1 Y at 3.55 Å", "Rh": "1 Rh at 2.73 Å, 6 Y (2 at 2.76 and 4 at 2.93 Å) and 2 Au at 2.84 Å", "Au": "4 Rh at 2.84 Å and 8 Y at 3.29 Å [distorted cuboctahedron]"}, "shortest_distances_of_other_pairs_Å": {"Au–Au": 3.79}, "lowest_mixture_of_other_formulas": [{"formula": "Y3Rh2Au3", "space_group": "P-62m", "share_of_atoms": 0.533, "formation_energy_eV_per_atom": -0.882, "structure_is_from": "Alexandria"}, {"formula": "YRh", "space_group": "Pm-3m", "share_of_atoms": 0.267, "formation_energy_eV_per_atom": -0.874, "structure_is_from": "the Materials Project"}, {"formula": "YRh2", "space_group": "Fd-3m", "share_of_atoms": 0.2, "formation_energy_eV_per_atom": -0.774, "structure_is_from": "the Materials Project"}], "energy_above_that_mixture_meV_per_atom": 30}, "structure": {"cell": {"a": 7.275, "c": 3.792}, "sites": [["Y", "4g", 0.1726, 0.6726, 0], ["Rh", "4h", 0.3673, 0.8673, 0.5], ["Au", "2b", 0, 0, 0.5]], "relaxed_in": "r²SCAN", "before_relaxation": {"source": "a calculated one from the Alexandria database", "space_group": "P4/mbm", "cell": {"a": 7.336, "c": 3.819}, "sites": [["Y", "4g", 0.1724, 0.6724, 0], ["Rh", "4h", 0.3682, 0.8682, 0.5], ["Au", "2b", 0, 0, 0.5]]}}, "notes_on_the_results": {"notes": ["No lower state came from starting with parallel spins."]}, "run_times": {"relaxation_and_ground_state": ["The learned potential PET-MAD, first guess at the structure, which DFT may not use (10 atoms): 14 s on 4 vCPUs (AMD EPYC).", "r²SCAN single point, 5 runs (10 atoms): from 7 s (48 k-points, spin-polarised) to 16 s (448 k-points) on 4 vCPUs (AMD EPYC), summing to 53 s.", "r²SCAN relaxation (10 atoms, 180 k-points, 5 steps): 15 s on 4 vCPUs (AMD EPYC).", "r²SCAN single point with band energies (10 atoms, 216 k-points, bands at 138 k-points): 12 s on 16 vCPUs (AMD EPYC).", "r²SCAN single point with density of states (10 atoms, 108 k-points, 864-point k-mesh for the density of states): 18 s on 4 vCPUs (AMD EPYC).", "r²SCAN+SOC single point with density of states (10 atoms, 108 k-points, 864-point k-mesh for the density of states): 25 s on 16 vCPUs (AMD EPYC).", "Together these used 17 vCPU-minutes."]}}